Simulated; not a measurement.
{"formula": "Cu2In2Se3S", "space_group": "C2", "property": "point defect", "of": {"defect": "S vacancy"}, "method": {"name": "r²SCAN supercell at one k-point, searched from several starting structures in PBEsol, corrected for its size, and set against HSE06's band edges", "program": "VASP 6.6.1, with our DFT code for the band edges and the permittivity, and pydefect 0.10.1 for the correction", "known_error": "Seven anion vacancies' levels were 0.6 eV from measured ones on average; formation energies were 0.5 eV off for Schottky and Frenkel pairs, nearly all in halides, and a like calculation of neutral oxygen vacancies was 0.8 eV off."}, "notes": ["The remaining notes are on the crystal's structure and ground state.", "r²SCAN puts Cu's and Ag's filled d levels too high, so such a compound's gap is typically 0.6 to 1.1 eV too narrow, and can close."], "caution": "Some of these results are doubtful; see the notes after them.", "values": {"host_band_gap_eV": 0.88, "stable_charges": [0], "further_charges_may_be_stable": true, "transition_levels": [], "formation_energy_with_fermi_level_at_valence_band_top_eV": {"0": 1.22}, "formation_energy_with_fermi_level_in_mid_gap_eV": 1.22, "growth_for_these_energies": {"favours_the_defect": "most", "chemical_potentials_from_elements_at_0_K_eV": {"S": -1.04}, "in_equilibrium_with": ["elemental Cu", "solid CuInS₂ from the Materials Project", "solid CuInSe₂ from the Materials Project", "solid InSe from the Materials Project"]}, "opposite_growth": {"chemical_potentials_from_elements_at_0_K_eV": {"S": -0.16}, "in_equilibrium_with": ["elemental Se", "solid CuInS₂ from the Materials Project", "solid CuInSe₂ from the Materials Project"], "adds_to_formation_energy_eV": 0.87}}, "structure": {"cell": {"a": 12.878, "b": 5.727, "c": 5.736, "beta": 116.42}, "sites": [["Cu", "4c", 0.118, 0, 0.8516], ["In", "4c", 0.1237, 0.4808, 0.3776], ["Se", "2a", 0, 0.7674, 0], ["Se", "4c", 0.2502, 0.2362, 0.2175], ["S", "2b", 0, 0.215, 0.5]], "relaxed_in": "r²SCAN", "starting_structure": "a calculated one, made by putting other elements into a structure from the Materials Project or the Crystallography Open Database and relaxing it with the learned potential PET-OMat"}, "ground_state": {"method": "r²SCAN", "program": "our DFT code", "energy_above_hull_meV_per_atom": 2, "magnetic_order": "none"}, "notes_on_the_results": {"notes": ["Charges from +2 to 0 were calculated, in a supercell of 48 atoms whose images lie 10.7 Å apart. There, at one mean-value k-point, away from Γ, VASP relaxed six defect structures with PBEsol, and then, with r²SCAN, the best at each charge that the defect held. A relaxation stops, often at its first step in the second functional, once it is predicted to gain under 4 meV more in the first or 8 meV in the second, and that gain is counted. One that runs out of steps may have up to 50 meV left. The size correction (after Kumagai and Oba) uses a static permittivity of 12.3 to 13.2 by axis, from our DFT code's perturbation theory with r²SCAN. That functional gives this crystal a direct gap of only 0.15 eV, so the permittivity is a rough one, from a coarse k-mesh that avoids the points of high symmetry.", "Aligned by the mean electrostatic potential, HSE06's valence-band top lies 0.60 eV below r²SCAN's, and its conduction-band bottom 0.13 eV above r²SCAN's, whose gap is 0.15 eV with the supercell's settings. Unless it is said below, a deep level stays put while those edges move, so its depth changes by that edge's shift.", "The defect is neutral at every Fermi level, with no level in the gap.", "At a charge of 0, its 2 nearest Cu (at first 2.27 Å away) move about 0.7 Å outwards, and its 2 nearest In (at first 2.52 Å away) move about 0.5 Å inwards.", "These energies put the crystal 2 meV per atom above its competing phases of other formulas, which is within the functional's error, so it is taken as level with them, which narrows the chemical potentials' range or fixes them.", "No run was made at a negative charge, since the search stops where PBEsol shows no level of the defect's own for more electrons, so such a state isn't ruled out."]}, "run_times": {"this_property": ["Our DFT code, r²SCAN single point (8 atoms, 48 k-points): 13 s on 4 vCPUs (AMD EPYC).", "Our DFT code, HSE06 single point, 2 runs (8 atoms, 75 k-points): 71 s to 1.7 min each on 16 vCPUs (AMD EPYC).", "Our DFT code, HSE06 single point with band energies (8 atoms, 75 k-points, bands at 5 k-points): 98 s on 16 vCPUs (AMD EPYC).", "Our DFT code, r²SCAN single point with band energies (8 atoms, 5×5×5 k-mesh, bands at 4 k-points): 17 s on 4 vCPUs (AMD EPYC).", "Our DFT code, r²SCAN DFPT permittivity and Born charges with their ground state (8 atoms, 50 k-points): 2.9 min on 16 vCPUs (AMD EPYC).", "Our DFT code, r²SCAN DFPT Γ-point phonons with their ground state (8 atoms, 50 k-points): 15 min on 16 vCPUs (AMD EPYC).", "pydefect, finite-size charge corrections, 3 runs: 2 to 3 s each on 4 vCPUs (AMD EPYC), summing to 8 s.", "Its runs, timed or not, include those on the perfect crystal, and any on an element, but not those behind its hull of competing phases."]}}